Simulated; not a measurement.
{"formula": "Y3Fe2Sn4", "space_group": "P-1", "property": "magnetic ground state among collinear orders", "method": {"name": "r²SCAN", "program": "dft", "known_error": "On metals of V to Ni other than oxides and halides in our tests, it told rightly whether a magnet has a net moment or is an antiferromagnet in 82 of 96, made strong magnets' net moments 14% too large on average, and gave moments to 13 of 22 that have no magnetic order. Its competing phases and elements may have used any of our builds. Put on one zero, their energies agreed within 0.13 meV per atom in nine of ten, but about one magnetic run in fifty ended in another state."}, "notes": ["The moments are spins alone, and a site's is that within a sphere whose radius is about 0.4 of its atom's shortest bond.", "A label such as Y2 counts that element's sites, in the structure's order.", "The values with spin–orbit coupling rest on a further run, with no atom moved and the spins started along c. All the others leave it out.", "r²SCAN puts the magnetic metals Cr, Fe and Co too low in energy beside many of their compounds, so one that has been made can seem unstable, most of all where that element is among its competing phases.", "Plain r²SCAN's moments in the antiferromagnetic metals that we tested were about right where the measured ones are large, but 1 to 2 μB too high where those are about 2 μB or less. Plain r²SCAN also gives moments, small or large, to many metals that have no magnetic order."], "caution": "Some of these results are doubtful; see the notes after them.", "structure": {"cell": {"a": 4.399, "b": 6.209, "c": 8.617, "alpha": 105.56, "beta": 90.43, "gamma": 109.62}, "sites": [["Y", "1a", 0, 0, 0], ["Y", "2i", 0.3657, 0.7456, 0.3079], ["Fe", "2i", 0.3417, 0.5858, 0.601], ["Sn", "2i", 0.0533, 0.161, 0.3846], ["Sn", "2i", 0.3012, 0.5934, 0.9147]], "relaxed_in": "r²SCAN", "starting_structure": "a guess, made by putting other elements into a structure that a learned potential had relaxed, and scaling its cell"}, "values": {"magnetic_order": "antiferromagnetic", "kind_of_order_is_decided_in_this_method": true, "net_moment_μB_per_formula_unit": 0.0, "site_moments_μB": {"Y2": [0.08, -0.08], "Fe": [2.72, -2.72]}, "with_spin_orbit": {"sizes_of_spin_moments_μB": {"Fe": 2.72}}, "without_it_on_the_same_k_points": {"sizes_of_spin_moments_μB": {"Fe": 2.72}}, "list_of_orders": [{"order": "parallel spins", "energy_meV_per_magnetic_atom": 0}, {"order": "spins opposed in none of the Fe–Fe pairs at 2.64 Å, all at 5.52 Å and none at 7.58 Å", "energy_meV_per_magnetic_atom": 0.9}, {"order": "spins opposed in none of the Fe–Fe pairs at 2.64 Å, all at 5.52 Å and all at 7.58 Å", "energy_meV_per_magnetic_atom": 3.0}, {"order": "spins opposed in none of the Fe–Fe pairs at 2.64 Å, none at 5.52 Å and all at 7.58 Å", "energy_meV_per_magnetic_atom": 5.4}, {"order": "the ground state's order (spins opposed in half of the Fe–Fe pairs at 2.64 Å, all at 5.52 Å and all at 7.58 Å)", "energy_meV_per_magnetic_atom": 74}, {"order": "spins opposed in all of the Fe–Fe pairs at 2.64 Å, all at 5.52 Å and none at 7.58 Å", "energy_meV_per_magnetic_atom": 267}]}, "ground_state": {"method": "r²SCAN", "program": "dft", "energy_above_hull_meV_per_atom": 85}, "notes_on_the_results": {"notes": ["By their coarse meshes of k-points, the list's energies can be several meV off.", "The crystal's relaxation began in space group C2/m with 9 atoms in the primitive cell, and didn't keep that symmetry.", "Spins are parallel out to 2.48 Å, and opposed in all of the Fe–Fe pairs at 3.16 Å and in all at 4.40 Å. The spins form alternating (1 −1 2) layers, 3.1 Å apart.", "This is the lowest state found from 14 collinear starts. The list's distances and energies, per Fe, are from rougher runs with fewer k-points, on the structure relaxed from parallel spins. With the two compared states relaxed and with the full k-points, this state lies 51 meV per Fe below parallel spins. The list leaves out further states, from +48 up.", "This order ends lower than in the list, after a relaxation that strains the crystal by up to 2.7% and shifts atoms by up to 0.25 Å."]}}